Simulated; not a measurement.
{"formula": "LuCu6O8Br", "space_group": "Fm-3m", "property": "relaxed structure and formation energy", "method": {"name": "r²SCAN", "program": "dft", "known_error": "On oxides and halides in our tests, it missed measured formation enthalpies by 0.07 eV per atom and volumes by 1% on average. Its competing phases and elements may have used any of our builds. Put on one zero, their energies agreed within 0.13 meV per atom in nine of ten, but about one magnetic run in fifty ended in another state."}, "notes": ["A learned potential took the relaxation's first steps, and DFT finished it. No distortion of lower symmetry was looked for, except any that an order of spins or orbitals brings, so the crystal may be unstable against one.", "The hull is built from a list of measured and predicted phases of these elements, in the same method. Most of those were relaxed by a learned potential and then loosely by DFT, which in a few left the potential's cell as it was.", "In our tests the cohesive energies of 22 transition metals missed by 0.4 eV per atom on average, and a compound carries its elements' errors in proportion.", "The states at the Fermi level are averaged over about 0.1 eV.", "Our list of phases has no other structure of this formula, so none was compared.", "Without a U, r²SCAN can turn an insulating oxide or halide with moments into a metal.", "r²SCAN can give a metal moments that are too large, or that the real one lacks, and can choose the wrong order."], "values": {"formation_energy_eV_per_atom": -1.264, "energy_above_hull_meV_per_atom": 0, "cohesive_energy_eV_per_atom": 4.5, "band_gap_eV": 0.0, "states_at_fermi_level_per_eV_per_atom": 0.12, "unenhanced_sommerfeld_coefficient_mJ_per_K2_per_mol_of_atoms": 0.29, "density_g_per_cm3": 6.6, "volume_Å3_per_atom": 12.01, "magnetic_order": "ferrimagnetic", "kind_of_order_is_decided_in_this_method": true, "net_moment_μB_per_formula_unit": 2.0, "dimensions_of_bonding": 3, "is_polar": false, "nearest_neighbours_Å": {"Cu–O": 1.91, "Lu–O": 2.28, "Cu–Br": 3.24}, "neighbours": {"Lu": "8 O at 2.28 Å [LuO₈ cube]", "Cu": "4 O at 1.91 Å, 2 Lu at 3.24 Å, 8 Cu at 3.24 Å and 2 Br at 3.24 Å", "Br": "12 Cu at 3.24 Å", "O": "3 Cu at 1.91 Å and 1 Lu at 2.28 Å"}, "lowest_mixture_of_other_formulas": [{"formula": "CuO", "space_group": "C2/c", "share_of_atoms": 0.5, "formation_energy_eV_per_atom": -0.771, "structure_is_from": "the Materials Project"}, {"formula": "LuCu2O4", "space_group": "I4_1/a", "share_of_atoms": 0.438, "formation_energy_eV_per_atom": -1.887, "structure_is_from": "the Materials Project"}, {"formula": "Br2", "share_of_atoms": 0.062}], "energy_above_that_mixture_meV_per_atom": -52}, "structure": {"cell": {"a": 9.16}, "sites": [["Lu", "4a", 0, 0, 0], ["Cu", "24d", 0, 0.25, 0.25], ["Br", "4b", 0.5, 0.5, 0.5], ["O", "32f", 0.1434, 0.1434, 0.1434]], "relaxed_in": "r²SCAN", "before_relaxation": {"source": "a guess, made by putting other elements into another crystal's structure, and relaxing or resizing it with learned potentials", "space_group": "Fm-3m", "cell": {"a": 9.154}, "sites": [["Lu", "4a", 0, 0, 0], ["Cu", "24d", 0, 0.25, 0.25], ["Br", "4b", 0.5, 0.5, 0.5], ["O", "32f", 0.1438, 0.1438, 0.1438]]}}, "notes_on_the_results": {"notes": ["Through its 8 O, Lu shares edges with 12 Cu. Through its 2 Br and 4 O, Cu shares edges with 2 Lu and 8 Cu, and corners with 14 Cu (Cu–Br–Cu 90 to 180°).", "The formation energy is relative to hcp Lu (ferromagnetic in r²SCAN, unlike the real metal; the moments lower that metal by about 25 meV per Lu atom), fcc Cu, solid Br₂ and O₂ molecules.", "The relaxed crystal is itself among the listed phases, one built by analogy with a form of YCu₆ClO₈.", "In its magnetic order, a distortion strains the crystal by up to 0.3% and shifts atoms by up to 0.03 Å, which is averaged out in the structure that is given. Before that averaging, 5/6 of Cu has 4 O (2 at 1.90 and 2 at 1.91 Å) and 1/6 has 4 O at 1.93 Å."]}, "run_times": {"relaxation_and_ground_state": ["The learned potential PET-MAD, first guess at the structure, which DFT may not use (16 atoms): 7 s on 4 vCPUs (AMD EPYC).", "r²SCAN single point, 8 runs (16 atoms): from 4 s (5×5×5 k-mesh, light settings) to 25 s (5×5×5 k-mesh, spin-polarised, light settings) on 4 vCPUs, summing to 76 s.", "r²SCAN single point, 7 runs (spin-polarised, light settings): from 6 s (16 atoms, 5×5×5 k-mesh) to 23 s (32 atoms, 64 k-points) on 16 vCPUs, summing to 80 s.", "r²SCAN relaxation, 8 runs (spin-polarised): from 8 s (16 atoms, 6×6×6 k-mesh, 5 steps) to 65 s (32 atoms, 108 k-points, 7 steps) on 16 vCPUs (AMD EPYC), summing to 3.5 min.", "r²SCAN single point with band energies, 6 runs (16 atoms, 8×8×8 k-mesh, spin-polarised): from 13 s (bands at 14 k-points) to 34 s (bands at 311 k-points) on 16 vCPUs, summing to 2.4 min.", "Together these used 2.0 vCPU-hours."]}}